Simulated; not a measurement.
{"formula": "Sr3CaO4", "space_group": "Pm-3m", "property": "elastic stiffness", "method": {"name": "r²SCAN, from the stresses under strains of about 1% with the atoms relaxed, at 0 K", "program": "dft", "known_error": "In our tests of r²SCAN on semiconductors and insulators without moments, the bulk modulus was typically 6% from the measured one (167 crystals), and the shear modulus 4%, mostly too high (57)."}, "notes": ["The constants are the independent ones, in Voigt's notation.", "The first three moduli are a polycrystal's, as Hill's means of Reuss's and Voigt's bounds, and they give the sound speeds and the Debye temperature. The hydrostatic bulk modulus is a single crystal's, in the limit of zero pressure. The minimum conductivity is Cahill's estimate of what vibrations alone would carry in the same solid fully disordered, at high temperature, and isn't the crystal's.", "An elastically stable crystal can still have unstable vibrations.", "The remaining notes are on the crystal's structure and ground state.", "The gap in r²SCAN is typically 20 to 30% too narrow, by our tests."], "caution": "The crystal's structure or ground state is in some doubt; see the notes after the results.", "values": {"bulk_modulus_GPa": 98.1, "shear_modulus_GPa": 63.7, "young_modulus_GPa": 157, "poisson_ratio": 0.23, "elastically_stable": true, "elastic_constants_GPa": {"C11": 192, "C12": 51.0, "C44": 59.4}, "density_g_per_cm3": 4.64, "hydrostatic_bulk_modulus_GPa": 98.1, "bulk_modulus_bounds_GPa": [98.1, 98.1], "shear_modulus_bounds_GPa": [63.5, 63.9], "universal_anisotropy_index": 0.03, "bulk_over_shear_modulus": 1.54, "young_moduli_along_x_y_z_GPa": [171, 171, 171], "linear_compressibilities_along_x_y_z_per_TPa": [3.4, 3.4, 3.4], "longitudinal_sound_speed_km_per_s": 6.28, "transverse_sound_speed_km_per_s": 3.7, "mean_sound_speed_km_per_s": 4.1, "debye_temperature_K": 481, "minimum_lattice_thermal_conductivity_W_per_m_K": 1.2}, "structure": {"cell": {"a": 5.082}, "sites": [["Sr", "3c", 0, 0.5, 0.5], ["Ca", "1a", 0, 0, 0], ["O", "1b", 0.5, 0.5, 0.5], ["O", "3d", 0.5, 0, 0]], "relaxed_in": "r²SCAN", "starting_structure": "a calculated one from the Materials Project"}, "ground_state": {"method": "r²SCAN", "program": "dft", "energy_above_hull_meV_per_atom": 37, "magnetic_order": "none"}, "notes_on_the_results": {"notes": ["The remaining notes are on the crystal's structure and ground state.", "Another structure of this formula, one from Alexandria in space group Cmmm, lies 11 meV per atom below the crystal."]}, "run_times": {"this_property": ["r²SCAN relaxation in a fixed cell for the elastic constants, 2 runs (8 atoms, 128 k-points, 1 step): 5 s each on 4 vCPUs."]}}